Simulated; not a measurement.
{"formula": "RbCo(SO4)2", "space_group": "P-1", "property": "altermagnetism and spin splitting", "method": {"name": "r²SCAN+U (U = 2.3 eV on Co)", "program": "dft", "known_error": "Its classing of a given order agreed with a second analysis for all 137 antiferromagnets in our tests, so it is as sure as the calculated order and structure."}, "notes": ["These values belong to the calculated collinear order, which may well not be the real one, and another order would have others.", "In the calculated order, spins are opposed in all of the Co–Co pairs at 4.80 Å and in none at 4.85 Å. The real crystal's pattern can be another.", "The remaining notes are on the crystal's structure and ground state.", "In our tests on oxides, the gap in r²SCAN with a U missed measured ones by 0.5 eV on average, and was about as often too wide as too narrow.", "r²SCAN+U can choose the wrong magnetic order, or give one to a crystal that really has none.", "With a U, an order of the d orbitals can distort a crystal far more than it really does."], "caution": "The crystal's structure or ground state is in some doubt; see the notes after the results.", "structure": {"cell": {"a": 4.791, "b": 4.805, "c": 8.371, "alpha": 89.1, "beta": 89.07, "gamma": 60.75}, "sites": [["Rb", "1a", 0, 0, 0], ["Co", "1b", 0, 0, 0.5], ["S", "2i", 0.3302, 0.3404, 0.2987], ["O", "2i", 0.0587, 0.6466, 0.3542], ["O", "2i", 0.286, 0.07, 0.3622], ["O", "2i", 0.3338, 0.3314, 0.1252], ["O", "2i", 0.3646, 0.6978, 0.6416]], "relaxed_in": "r²SCAN+U (U = 2.3 eV on Co)", "starting_structure": "a calculated one, made by putting other elements into a structure from the Materials Project or the Crystallography Open Database and relaxing it with the learned potential PET-OMat"}, "values": {"is_altermagnet": false, "largest_spin_moment_within_a_sphere_μB": 3.05}, "ground_state": {"method": "r²SCAN+U", "program": "dft", "energy_above_hull_meV_per_atom": 6, "magnetic_order": "antiferromagnetic", "kind_of_order_is_decided_in_this_method": false}, "notes_on_the_results": {"notes": ["It isn't an altermagnet, since a translation takes one spin's atoms to the other's, which makes the two spins' bands the same at every k-point. None of the orders that were searched is one.", "The remaining notes are on the crystal's structure and ground state.", "The crystal's relaxation began in space group P-3 with 12 atoms in the primitive cell, and didn't keep that symmetry.", "The crystal lies 6 meV per atom above another structure of this formula, one from OQMD in space group C2/m."]}}